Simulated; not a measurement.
{"formula": "RbCuO", "space_group": "I4/mmm", "property": "dielectric response", "method": {"name": "r²SCAN perturbation theory, at 0 K", "program": "dft", "known_error": "In our tests against measurements, in r²SCAN, electronic permittivities under 5, in transition metals' compounds, were typically 10% off (4 crystals), and static ones under 20 were 4% off (85, mostly measured at room temperature)."}, "notes": ["In our tests on crystals that have gaps under 1.5 eV and no Pb or Bi, the electronic permittivity was up to 40% off.", "Our six compounds of Cu had electronic permittivities 15 to 38% too high.", "The indices and the reflectance, at normal incidence, hold well below the gap and above the vibrations, and the polarisability is by Clausius and Mossotti's relation. A single permittivity is a mean over directions, and the single index and the reflectance follow from the mean electronic permittivity. The principal indices are listed lowest first, and the birefringence is their spread.", "Tensors have x along a and y in the plane of a and b, and a Born tensor is that of the atom at its site's listed position, with a row for each direction of the field.", "The listed frequencies are harmonic, at Γ and transverse, with each degenerate set given once. Stability away from Γ wasn't calculated.", "The remaining notes are on the crystal's structure and ground state.", "r²SCAN puts Cu's and Ag's filled d levels too high, so such a compound's gap is typically 0.8 to 1.5 eV too narrow, and can close."], "structure": {"cell": {"a": 9.477, "c": 5.822}, "sites": [["Rb", "8i", 0.3047, 0, 0], ["Cu", "8h", 0.3645, 0.3645, 0], ["O", "8j", 0.2286, 0.5, 0]], "relaxed_in": "r²SCAN", "starting_structure": "a calculated one from the Materials Project"}, "values": {"static_permittivity": 6.49, "electronic_permittivity": 3.59, "ionic_permittivity": 2.9, "refractive_index": 1.9, "principal_refractive_indices": [1.769, 1.956, 1.956], "birefringence": 0.187, "reflectance_below_the_gap": 0.096, "electronic_polarisability_Å3_per_formula_unit": 7.24, "static_permittivity_tensor": [[6.89, 0, 0], [0, 6.89, 0], [0, 0, 5.69]], "electronic_permittivity_tensor": [[3.83, 0, 0], [0, 3.83, 0], [0, 0, 3.13]], "born_charges_e": [{"site": "Rb", "mean": 1.26, "tensor": [[1.04, 0, 0], [0, 1.39, 0], [0, 0, 1.35]]}, {"site": "Cu", "mean": 0.19, "tensor": [[0.53, -0.94, 0], [-0.94, 0.53, 0], [0, 0, -0.48]]}, {"site": "O", "mean": -1.45, "tensor": [[-1.87, 0, 0], [0, -1.61, 0], [0, 0, -0.87]]}], "infrared_active_frequencies_cm-1": [76, 103, 109, 192, 275, 524, 604], "permittivity_that_each_adds": [0.4, 1.33, 0.73, 0.06, 0.13, 0.0, 0.26], "other_optical_frequencies_cm-1": [49, 59, 63, 84, 91, 98, 99, 112, 117, 130, 149, 166, 175, 232, 540, 557, 567, 606], "highest_polar_longitudinal_frequency_cm-1": 635}, "ground_state": {"method": "r²SCAN", "program": "dft", "energy_above_hull_meV_per_atom": 0, "magnetic_order": "none"}, "notes_on_the_results": {"notes": ["Of the 2.90 that the ions add to the mean permittivity, 1.33 comes from the vibration at 103 cm⁻¹ (kinetic energy 59% Rb and 35% Cu), 0.73 from that at 109 cm⁻¹ (49% Cu and 47% Rb) and 0.40 from that at 76 cm⁻¹ (88% Rb and 10% Cu). The polar vibrations' mean frequency, weighted by what each adds and taken over inverse squares, is 106 cm⁻¹.", "The lowest optical vibration's kinetic energy is 50% Rb, 38% Cu and 13% O, and the highest one's 66% O and 34% Cu.", "The structure's symmetry forbids piezoelectricity.", "The remaining notes are on the crystal's structure and ground state.", "The crystal's relaxation began in space group I-4m2 with 12 atoms in the primitive cell, and ended within 0.03 Å of the higher symmetry of space group I4/mmm."]}, "run_times": {"this_property": ["r²SCAN DFPT Γ-point phonons, permittivity and Born charges with their ground state (12 atoms, 81 k-points, further k-points of its own for the field's response): 62 s on 16 vCPUs (Intel Xeon)."]}}